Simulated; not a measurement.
{"formula": "NaInTe2", "space_group": "I4/mcm", "property": "an insulator's gap by GW with its levels iterated, and r²SCAN's screening held", "method": {"name": "evGW₀, starting from the crystal as relaxed in r²SCAN+rVV10", "program": "VASP 6.6.1; our DFT code", "as_run": ["evGW₀, by VASP on top of our DFT code's G₀W₀, on the structure that r²SCAN+rVV10 relaxed in our DFT code, without spin–orbit coupling or phonons. The levels in G are iterated, while the orbitals and the screening stay r²SCAN's."], "by_quantity": ["band gap, least direct gap: evGW₀"], "in_general": "The quasiparticle levels are put back into the Green's function until they reproduce themselves, while the orbitals and the screening stay r²SCAN's. That suits s and p semiconductors, and fails where r²SCAN's bands are poor. Spin–orbit coupling and phonons are left out. On nine simple solids it missed measured gaps, with phonons' effect removed, by 0.1 eV on average and 0.4 at worst. Our DFT code calculates the first step and VASP the further cycles. Our own scripts extrapolate the first step in plane waves and k-points, add the cycles' change, and interpolate onto denser bands."}, "notes": ["evGW₀, by VASP on top of our DFT code's G₀W₀, on the structure that r²SCAN+rVV10 relaxed in our DFT code, without spin–orbit coupling or phonons. The levels in G are iterated, while the orbitals and the screening stay r²SCAN's."], "values": {"band_gap_by_evGW₀_in_eV": 1.78, "least_direct_gap_by_evGW₀_in_eV": 2.0}, "structure": {"cell": {"a": 8.279, "c": 7.198}, "sites": [["Na", "4a", 0, 0, 0.25], ["In", "4b", 0, 0.5, 0.25], ["Te", "8h", 0.1855, 0.6855, 0]], "relaxed_in": "r²SCAN+rVV10", "starting_structure": "a measured one from the Crystallography Open Database"}, "notes_on_the_results": {"notes": ["Band gap by evGW₀: 1.78 eV, indirect, from a point near k = (0.21, 0.21, 0) to the zone-boundary point k = (1, 0, 0). The least direct gap is 2.00 eV, at the zone-boundary point k = (1, 0, 0). Here k is in the reciprocal axes of the conventional cell.", "Between the two edge states r²SCAN gives a gap of 0.98 eV, one step of GW from it gives 1.68 and evGW₀ gives 1.78.", "One step keeps only the share Z of the correction, 0.77 at the top and 0.79 at the bottom, and iterating the levels restores part of the rest.", "Convergence: the first step is our DFT code's, extrapolated in its k-mesh and basis, with a remainder that is fitted to higher cutoffs in small cells. What the cycles add to it is VASP's, on 8 k-points with the screening cut off at 100 eV. The numerical error is about ±0.08 eV, its largest part from the first step's extrapolations.", "Spin–orbit coupling narrows r²SCAN's gap by 0.07 eV, which isn't included."], "on_the_method": {"caveats": ["The numerical error is about ±0.08 eV, its largest part from the first step's extrapolations."], "uncertainty_of_the_calculation": {"band gap": "0.08 eV"}}}, "run_times": {"this_calculation": ["Our DFT code, G₀W₀@r²SCAN quasiparticle energies with their ground state, 4 runs (8 atoms): from 11 s (4 k-points, 614 bands, 100 eV screening cutoff) to 34 s (4 k-points, 1,249 bands, 165 eV screening cutoff) on 4 vCPUs (AMD EPYC), summing to 93 s.", "Our DFT code, G₀W₀@r²SCAN quasiparticle energies with their ground state, 2 runs (8 atoms): 27 s (4×4×4 k-mesh, 614 bands, 100 eV screening cutoff) and 28 s (4 k-points, 2,410 bands, 260 eV screening cutoff) on 16 vCPUs.", "Our DFT code, r²SCAN single point, 2 runs (8 atoms): 9 s (45 k-points) and 10 s (192 k-points) on 4 vCPUs.", "Our DFT code, r²SCAN single point with band energies, 3 runs (8 atoms, 5×5×5 k-mesh): from 6 s (bands at 1 k-point) to 16 s (bands at 59 k-points) on 4 vCPUs, summing to 30 s.", "Our DFT code, r²SCAN+SOC single point with band energies (8 atoms, 4×4×4 k-mesh, with a search for the band edges over many further k-points): 6 s on 16 vCPUs (AMD EPYC)."]}}